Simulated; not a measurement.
{"formula": "Ba3SrTa2O9", "space_group": "P6_3/m", "property": "lattice thermal conductivity", "of": {"temperature_K": 600}, "method": {"name": "the phonons' Boltzmann equation with three-phonon, four-phonon and isotope scattering, and wave-like tunnelling between branches, on forces from r²SCAN", "program": "The DFT code, phono3py 4.13 and FourPhonon 1.3, with our own scripts for the force constants", "known_error": "In our tests near 300 K, some in PBEsol, crystals that were too anharmonic for this method or had imaginary modes came out at 0.3 to 4 times the measured value."}, "notes": ["An element's sites are numbered in the order in which the structure lists them.", "Wavevectors q are in the reciprocal axes of the conventional cell.", "The values leave out spin–orbit coupling.", "The remaining notes are on the crystal's structure and ground state.", "In a wide-gap oxide of Ti, V, Nb, Ta, Mo or W, the gap in r²SCAN is typically 0 to 15% below the measured edge of absorption, by our tests."], "caution": "Some of these results are doubtful; see the notes after them.", "structure": {"cell": {"a": 6.084, "c": 15.465}, "sites": [["Ba", "2a", 0, 0, 0.25], ["Ba", "4f", "1/3", "2/3", 0.1194], ["Sr", "2b", 0, 0, 0], ["Ta", "4f", "1/3", "2/3", 0.6544], ["O", "6h", 0.4758, 0.0452, 0.25], ["O", "12i", 0.1147, 0.3551, 0.5986]], "relaxed_in": "r²SCAN", "starting_structure": "a measured one from the Crystallography Open Database"}, "values": {"conductivity_W_per_m_K": null}, "ground_state": {"method": "r²SCAN", "program": "dft", "energy_above_hull_meV_per_atom": 0, "magnetic_order": "none"}, "notes_on_the_results": {"notes": ["The conductivity isn't settled, since at 600 K the calculated widths of its phonons are on average 24.2% of their frequencies, counting none as over 100%, and we trust this perturbation theory only up to 8%. The fitted force constants give no imaginary phonon.", "The solution itself came to 0.76 W/(m K), as a mean over directions. That and the figures below may be far off, and count as no values. In our tests, crystals that were too anharmonic mostly came out at 0.4 to 0.9 times their measured conductivities, but CuI at 4 times. The force constants were fitted to the forces in 48 randomly displaced supercells, with Born charges found by perturbation theory with r²SCAN.", "By direction, the solution came to 0.81 W/(m K) in the plane of a and b, and 0.67 along c.", "The heat capacity is 2.37 MJ/(m³ K). In displacements as large as classical thermal motion's, the cubic forces are 23% of the harmonic ones. The strongest bonds set that figure, which says little of a loosely held atom. Over all the modes, most of which carry little heat, the phonons' widths are on average 24.2% of their frequencies. Four-phonon collisions make 31% of the scattering of those that carry the heat.", "Half of the heat is carried by phonons below 59 cm⁻¹, and nine tenths below 664, in a spectrum that reaches 815 and whose widest gap runs from 586 to 646. Half is carried by free paths of over 0.53 nm, in modes that hold 2.5% of the heat capacity. Half is carried by phonons that are faster than 2.2 km/s, and half by those that live longer than 0.24 ps. These medians follow whichever modes still carry the heat, so more scattering can raise them.", "By frequency, in steps of 100 cm⁻¹ from zero, the shares of the heat are 55, 11, 2, 7, 8, 5, 4 and 7%. By branch, counted from the lowest at each wavevector, the first 6 carry 7, 19, 9, 3, 3 and 4%, and the other 84 together 54%.", "These are the 8 modes with the largest shares of the heat on this mesh of 147 wavevectors, each with its number of equivalent wavevectors, its frequency, speed and lifetime, and their joint share: branch 2 at q = (1/7, 0, 0), ×6, 23 cm⁻¹, 2.5 km/s, 5.9 ps, 14.4%; branch 3 at q = (1/7, 0, 1/3), ×12, 28 cm⁻¹, 2.3 km/s, 1.9 ps, 6.3%; branch 6 at q = (1/7, 0, 0), ×6, 43 cm⁻¹, 3.7 km/s, 0.52 ps, 2.8%; branch 3 at q = (0, 0, 1/3), ×2, 27 cm⁻¹, 3.0 km/s, 2.3 ps, 2.3%; branch 86 at q = (1/7, 0, 1/3), ×12, 715 cm⁻¹, 6.7 km/s, 0.12 ps, 2.0%; branch 85 at q = (1/7, 0, 1/3), ×12, 690 cm⁻¹, 5.4 km/s, 0.18 ps, 1.9%; branch 2 at q = (0, 0, 1/3), ×2, 17 cm⁻¹, 2.3 km/s, 2.1 ps, 1.2%; branch 1 at q = (0, 0, 1/3), ×2, 17 cm⁻¹, 2.3 km/s, 2.1 ps, 1.2%. The modes nearest Γ also stand for the longer waves that the mesh misses, so their shares, and those of the lowest frequencies, depend on the mesh. The four-phonon rates are sampled at random, so the lifetime and share of a mode that is scattered mostly that way can be far off.", "It would be 15% higher without four-phonon scattering, the same with one isotope of each element, and the same by relaxation times. Tunnelling between modes gives 78% of it, or 0.59 W/(m K), which is left out of the shares of the heat above. Our own correction for the longest sound waves, which phono3py's mesh samples poorly, gives 3% of the conductivity. In grains of 100 nm, whose walls scatter every phonon, it is 0.75 W/(m K), or 99% as much. Of the heat in those grains, tunnelling aside, half is carried below 64 cm⁻¹ and nine tenths below 670, and the lowest three branches carry 34%. With the bulk crystal's tunnelling, the conductivity within such a grain is 0.80 W/(m K) along a, 0.80 along b and 0.66 along c. Tunnelling isn't calculated again for the mean values without four-phonon scattering, with one isotope of each element and in grains, but is held at 0.59 W/(m K).", "By the fitted force constants, the lowest optical mode at Γ is 31 cm⁻¹, with 49% of its kinetic energy on O (45% on O2), 27% on Ba (27% on Ba2) and 24% on Ta; and the lowest mode of the waves that double the cell, at M, is 9 cm⁻¹, moving the atoms mostly along c, with 57% of its kinetic energy on Ba (57% on Ba2), 24% on Ta and 14% on O (10% on O2). Under 40 cm⁻¹ the fit can be off by tens of cm⁻¹, and can hide a weak instability.", "At 600 K its phonons are strongly damped. Heat then also shifts their frequencies, which is left out, and can change the value by a third or more.", "In its harmonic spectrum, by frozen waves, a mode at Γ or on the zone's boundary is too soft, beside the calculation's noise, to be sure of its frequency or that it's real."]}, "run_times": {"this_property": ["Drawing of randomly displaced supercells: 2 s on 4 vCPUs (AMD EPYC).", "r²SCAN single point, 52 runs: from 9 s (90 atoms, 2 k-points) to 48 s (150 atoms, 4 k-points) on 16 vCPUs (AMD EPYC), summing to 18 min.", "r²SCAN DFPT permittivity and Born charges with their ground state (30 atoms, 32 k-points, further k-points of its own for the field's response): 2.6 min on 4 vCPUs (Intel Xeon Platinum 8124M).", "phono3py and FourPhonon, phonon Boltzmann transport with three-phonon scattering and randomly sampled four-phonon processes, after a fit of force constants to given forces (30 atoms, 147 three-phonon q-points): 4.3 min on 16 vCPUs (AMD EPYC).", "Together these used 6.0 vCPU-hours."]}}